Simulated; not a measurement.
{"material": "amorphous Hf₃₉Si₃₈Zr₂₃ oxide", "family": "amorphous high-κ oxides", "design": {"base": "Hf", "second": "Si", "second_percent": 38, "third": "Zr", "third_percent": 23, "fourth": null, "fourth_percent": 0, "nitrogen": 0}, "nominal_atomic_percent": {"Hf": 13.0, "O": 66.67, "Si": 12.67, "Zr": 7.67}, "method": "The learned potential PET-MAD-S 1.6 cooled 6 melts of about 100 atoms (starting temperature 4200 to 4400 K) at 92 to 97 K/ps, with its pressure corrected to DFT's, to 45% of their starting temperature, and then to 300 K in a few ps. r²SCAN+rVV10 then relaxed each glass's atoms and volume at 0 K. Springs kept the hot anions from pairing. So fast a quench leaves more disorder than a real glass has, and the composition may really crystallise or unmix. VASP then calculated the cells in r²SCAN+rVV10 at one k-point, without spin. A cell counts as relaxed if no force is over 0.15 eV/Å. A learned potential proposes how the ions follow a strain or a field, and directions in which it slides are pinned. That can leave one cell's modulus a fifth too high. The moduli are Voigt's averages, an upper bound. Neighbours are counted within 1.32 times the cation's usual distance to its three nearest anions, and their means are over the cations. The mean bond length averages each kind of bond's median. The formation energy is from the elements' crystals and molecules, whose runs had their own cutoff and k-meshes, with no correction. The electrons' responses are plain r²SCAN's. The spectrum is of independent electrons on a finer mesh, with the empty bands raised by HSE06's shift. Tauc's line is fitted where α is 30,000 to 200,000 per cm, and no gap is given where it ends well below the cells' lowest transitions. The index is at 633 nm, from ε∞ in a finite field, with that spectrum's dispersion.", "check_against_measurements": {"summary": "Against measurements on dense films and bulk glasses of oxides and oxynitrides, this method's mean error, and its root-mean-square error in a change, were: density 1% low and 5% (45 cases); Young's modulus 18% low and 21% (29 cases); index 1% high and 3% (34 cases); dielectric constant κ 3% low and 37% (76 cases); Tauc gap 13% low and 23% (31 cases, and 1 with no value). Over amorphous materials of all sorts, they were 1% high and 2% for 50 bond lengths, and 1% high and 13% for 53 coordination numbers. No formation energy or thermal conductivity was compared.", "properties": {"density": {"bar": "met", "least_change_taken_as_resolved": "12%"}, "Young's modulus": {"bar": "missed, with an error in a change of 21% (23% among films), against a bar of 11% and 64% for predicting no change", "least_change_taken_as_resolved": "26%"}, "refractive index": {"bar": "missed, with an error in a change of 4.1% among films, against a bar of 3.5% and 19% for predicting no change", "least_change_taken_as_resolved": "7%"}, "dielectric constant κ": {"bar": "missed, with an error in a change of 37% (45% among films), against a bar of 15% and 90% for predicting no change", "least_change_taken_as_resolved": "57%"}, "Tauc gap": {"bar": "missed, with an error in a change of 23%, against a bar of 9% and 39% for predicting no change", "least_change_taken_as_resolved": "26%"}, "mean bond length": {"bar": "missed, with an error in a change of 2.7% among films, against a bar of 2% and 22% for predicting no change", "least_change_taken_as_resolved": "4%"}, "mean coordination number": {"bar": "missed, with an error in a change of 13% (15% among films), against a bar of 10% and 69% for predicting no change", "least_change_taken_as_resolved": "17%"}}}, "density_g_per_cm3": {"mean": 5.688, "standard_error": 0.096, "cells": 6}, "youngs_modulus_gpa": {"mean": 105.261, "standard_error": 4.101, "cells": 6}, "refractive_index": {"mean": 1.864, "standard_error": 0.008, "cells": 4}, "static_dielectric_constant": {"mean": 11.939, "standard_error": 0.4, "cells": 4}, "tauc_gap_ev": {"mean": 5.689, "standard_error": 0.061, "cells": 4}, "mean_coordination": {"mean": 5.355, "standard_error": 0.057, "cells": 6}, "mean_bond_length_angstrom": {"mean": 1.97, "standard_error": 0.006, "cells": 6}, "formation_energy_ev_per_atom": {"mean": -3.383, "standard_error": 0.004, "cells": 6}, "reuss_lower_bound_on_youngs_modulus_gpa": 93.89, "neighbours": {"Hf": {"O": {"number": 6.167, "median_distance_angstrom": 2.098}}, "O": {"Hf": {"number": 1.202, "median_distance_angstrom": 2.098}, "Si": {"number": 0.772, "median_distance_angstrom": 1.632}, "Zr": {"number": 0.702, "median_distance_angstrom": 2.121}}, "Si": {"O": {"number": 4.066, "median_distance_angstrom": 1.632}}, "Zr": {"O": {"number": 6.109, "median_distance_angstrom": 2.121}}}, "spectrum": {"note": "Near and below the gap it includes the defect states that so fast a quench leaves.", "photon_energy_ev": [4.7, 5.2, 5.7, 6.2, 6.7, 7.2, 7.7, 8.2, 8.7], "epsilon_2": [0.0, 0.0, 0.04, 0.337, 1.243, 2.276, 3.057, 3.484, 3.598]}, "notes_on_the_results": {"remarks": ["HSE06's highest filled and lowest empty levels at Γ, which may be a defect's, lie 5.43, 5.54, 5.82, 5.36 eV apart in the cells. It puts the six levels on each side of the gap 1.17 eV further apart, on average, than r²SCAN does.", "Tauc's line is fitted to the cells' mean r²SCAN spectrum of independent electrons, raised by that much, where α is 30,000 to 200,000 cm⁻¹. α first reaches 10,000 cm⁻¹ at 5.80 eV and 100,000 cm⁻¹ at 6.45 eV.", "The cells' own indices are 1.844, 1.870, 1.880, 1.861, and those cells' mean density is 5.568 g/cm³."]}, "run_times": ["melt and quench on the learned potential PET-MAD-S 1.6 (with VASP's single points, to correct its pressure), 6 runs (96 to 102 atoms): 6,240 to 8,439 s each on 4 vCPUs (AMD EPYC).", "r²SCAN+rVV10 relaxation in VASP, 6 runs (96 to 102 atoms): 288 to 3,905 s each on 16 vCPUs (AMD EPYC, Intel Xeon).", "r²SCAN response to a field in VASP, 4 runs (96 to 102 atoms): 1,458 to 2,022 s each on 16 vCPUs (AMD EPYC, Intel Xeon).", "r²SCAN+rVV10 force constants in VASP, 4 runs (96 to 102 atoms): 448 to 1,258 s each on 16 vCPUs (AMD EPYC, Intel Xeon).", "r²SCAN+rVV10 elastic constants in VASP, 6 runs (96 to 102 atoms): 893 to 2,011 s each on 16 vCPUs (AMD EPYC, Intel Xeon).", "HSE06 levels in VASP, 4 runs (96 to 102 atoms): 255 to 312 s each on 16 vCPUs (AMD EPYC).", "r²SCAN optical spectrum in VASP, 4 runs (96 to 102 atoms): 522 to 789 s each on 16 vCPUs (AMD EPYC, Intel Xeon)."]}